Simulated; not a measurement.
{"formula": "GaVO4", "space_group": "C2/m", "property": "infrared spectrum", "method": {"name": "r²SCAN, from the harmonic vibrations at Γ and the Born charges", "program": "dft", "known_error": "In our tests of r²SCAN on 200 measured infrared and Raman lines of 41 crystals, half of the frequencies were within 1.6% and nine in ten within 7%, soft ones worst, but no intensity was compared with a measurement."}, "notes": ["By symmetry, the optical modes are 12Ag + 6Bg, seen in Raman spectra alone; and 5Au + 10Bu, seen in infrared spectra alone.", "Only a few kinds of bond are examined in naming a mode's motion, so it may also stretch others.", "The lines are at their harmonic, transverse frequencies. Stability away from Γ wasn't calculated. Intensities are areas, averaged over directions and for a mole of the formula as it's written. A relative one has the largest as 100, and is null where symmetry forbids the line. Brackets give the direction of the field that is absorbed. Only the main shares of the kinetic energy are given.", "The remaining notes are on the crystal's structure and ground state.", "In our tests on thirteen oxides of pentavalent V, the gap in r²SCAN was from 13% narrower than the measured one to 30% wider, and more often wider."], "values": {"infrared_active_lines": 15, "strongest_line_cm-1": 488, "its_intensity_km_per_mol": 1828, "total_intensity_km_per_mol": 8549, "highest_polar_longitudinal_frequency_cm-1": 1058, "lines": [{"frequency_cm-1": 96, "symmetry": "Bg", "relative_intensity": null, "raman_active": true, "kinetic_energy": "V 92%"}, {"frequency_cm-1": 128, "symmetry": "Au (∥ b)", "relative_intensity": 60, "raman_active": false, "kinetic_energy": "V 68%, Ga 25%"}, {"frequency_cm-1": 140, "symmetry": "Ag", "relative_intensity": null, "raman_active": true, "kinetic_energy": "Ga 48%, V 27%, O 25%"}, {"frequency_cm-1": 148, "symmetry": "Ag", "relative_intensity": null, "raman_active": true, "kinetic_energy": "Ga 60%, V 23%, O 17%"}, {"frequency_cm-1": 160, "symmetry": "Ag", "relative_intensity": null, "raman_active": true, "kinetic_energy": "O 84%"}, {"frequency_cm-1": 192, "symmetry": "Bg", "relative_intensity": null, "raman_active": true, "kinetic_energy": "Ga 77%, O 19%"}, {"frequency_cm-1": 198, "symmetry": "Bu (⊥ b)", "relative_intensity": 19, "raman_active": false, "kinetic_energy": "O 76%, Ga 19%"}, {"frequency_cm-1": 205, "symmetry": "Bu (⊥ b)", "relative_intensity": 31, "raman_active": false, "kinetic_energy": "Ga 57%, O 35%"}, {"frequency_cm-1": 259, "symmetry": "Au (∥ b)", "relative_intensity": 68, "raman_active": false, "kinetic_energy": "O 73%, Ga 23%"}, {"frequency_cm-1": 259, "symmetry": "Bu (⊥ b)", "relative_intensity": 9, "raman_active": false, "kinetic_energy": "O 98%"}, {"frequency_cm-1": 260, "symmetry": "Ag", "relative_intensity": null, "raman_active": true, "kinetic_energy": "Ga 47%, O 36%, V 17%"}, {"frequency_cm-1": 261, "symmetry": "Bg", "relative_intensity": null, "raman_active": true, "kinetic_energy": "O 99%"}, {"frequency_cm-1": 275, "symmetry": "Bg", "relative_intensity": null, "raman_active": true, "kinetic_energy": "O 88%"}, {"frequency_cm-1": 278, "symmetry": "Au (∥ b)", "relative_intensity": 2, "raman_active": false, "kinetic_energy": "O 100%"}, {"frequency_cm-1": 308, "symmetry": "Ag", "relative_intensity": null, "raman_active": true, "kinetic_energy": "O 57%, Ga 28%"}, {"frequency_cm-1": 329, "symmetry": "Bu (⊥ b)", "relative_intensity": 12, "raman_active": false, "kinetic_energy": "O 85%"}, {"frequency_cm-1": 333, "symmetry": "Bu (⊥ b)", "relative_intensity": 6, "raman_active": false, "kinetic_energy": "O 55%, Ga 32%"}, {"frequency_cm-1": 354, "symmetry": "Ag", "relative_intensity": null, "raman_active": true, "kinetic_energy": "O 90%"}, {"frequency_cm-1": 405, "symmetry": "Bu (⊥ b)", "relative_intensity": 18, "raman_active": false, "kinetic_energy": "O 63%, V 36%"}, {"frequency_cm-1": 410, "symmetry": "Ag", "relative_intensity": null, "raman_active": true, "kinetic_energy": "O 93%"}, {"frequency_cm-1": 446, "symmetry": "Ag", "relative_intensity": null, "raman_active": true, "kinetic_energy": "O 88%"}, {"frequency_cm-1": 452, "symmetry": "Bu (⊥ b)", "relative_intensity": 30, "raman_active": false, "kinetic_energy": "O 61%, V 37%"}, {"frequency_cm-1": 468, "symmetry": "Ag", "relative_intensity": null, "raman_active": true, "kinetic_energy": "O 80%, V 15%"}, {"frequency_cm-1": 481, "symmetry": "Bg", "relative_intensity": null, "raman_active": true, "kinetic_energy": "O 95%", "motion": "stretches V–O"}, {"frequency_cm-1": 488, "symmetry": "Au (∥ b)", "relative_intensity": 100, "raman_active": false, "kinetic_energy": "O 95%", "motion": "stretches V–O"}, {"frequency_cm-1": 493, "symmetry": "Bu (⊥ b)", "relative_intensity": 0, "raman_active": false, "kinetic_energy": "O 88%"}, {"frequency_cm-1": 504, "symmetry": "Ag", "relative_intensity": null, "raman_active": true, "kinetic_energy": "O 66%, V 29%"}, {"frequency_cm-1": 743, "symmetry": "Au (∥ b)", "relative_intensity": 0, "raman_active": false, "kinetic_energy": "O 92%"}, {"frequency_cm-1": 798, "symmetry": "Bg", "relative_intensity": null, "raman_active": true, "kinetic_energy": "O 94%"}, {"frequency_cm-1": 843, "symmetry": "Ag", "relative_intensity": null, "raman_active": true, "kinetic_energy": "O 80%, V 20%", "motion": "stretches V–O"}, {"frequency_cm-1": 871, "symmetry": "Bu (⊥ b)", "relative_intensity": 66, "raman_active": false, "kinetic_energy": "O 85%, V 15%", "motion": "stretches V–O"}, {"frequency_cm-1": 960, "symmetry": "Ag", "relative_intensity": null, "raman_active": true, "kinetic_energy": "O 84%, V 16%", "motion": "stretches V–O"}, {"frequency_cm-1": 963, "symmetry": "Bu (⊥ b)", "relative_intensity": 46, "raman_active": false, "kinetic_energy": "O 86%", "motion": "stretches V–O"}]}, "structure": {"cell": {"a": 12.028, "b": 3.615, "c": 6.548, "beta": 107.58}, "sites": [["Ga", "4i", 0.1991, 0, 0.3076], ["V", "4i", 0.0996, 0, 0.7348], ["O", "4i", 0.0488, 0, 0.3491], ["O", "4i", 0.1366, 0, 0.9978], ["O", "4i", 0.2557, 0, 0.6515], ["O", "4i", 0.3712, 0, 0.3046]], "relaxed_in": "r²SCAN", "starting_structure": "a calculated one from the Alexandria database"}, "ground_state": {"method": "r²SCAN", "program": "dft", "energy_above_hull_meV_per_atom": 24, "magnetic_order": "none"}, "notes_on_the_results": {"notes": ["The Born charges, as means over directions and each element's atoms, are 3.86 for Ga, 5.57 for V and −2.36 for O. A line's dipole needn't follow from the mean Born charges, since their principal values run from 3.55 to 7.80 for V and from −6.23 to −0.71 for O.", "The remaining notes are on the crystal's structure and ground state.", "The crystal lies 24 meV per atom above another structure of this formula, one built by analogy with a form of InVO₄, in space group Cmcm."]}, "run_times": {"this_property": ["r²SCAN DFPT Γ-point phonons, permittivity and Born charges with their ground state (12 atoms, 108 k-points, further k-points of its own for the field's response): 27 s on 16 vCPUs (AMD EPYC)."]}}